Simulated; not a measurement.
{"conductor": "RhAl (CsCl type)", "space_group": "Pm-3m (221)", "shape": "a free-standing wire along [110]", "atoms_in_the_bare_cut's_repeat": "Al18Rh18", "nominal_diameter_nm_at_r²SCAN's_lattice": 1.2, "series": ["The wires of RhAl (CsCl type) along [110]", "Conductors' bare wires of about 1.25 nm in diameter"], "about": "The ballistic conductance counts the channels that are open along the current, with the atoms at rest. It's the most that this perfect periodic structure could pass, with ideal contacts, and isn't a resistivity: a real line conducts far less once it's longer than a mean free path, and roughness can scatter its surface's states most.", "method": "Plane-wave PAW DFT in VASP, in r²SCAN, PBEsol, RPBE and PBEsol+SOC, at 450 eV, with the datasets Al and Rh_pv, about 11 Å of vacuum and no dipole correction. The structure is r²SCAN's, and in PBEsol and RPBE it's scaled evenly to that method's own bulk volume, without being relaxed again. PBEsol+SOC adds spin–orbit coupling to PBEsol's converged potential from a run with no spin, without further self-consistency. The self-consistent run, which gives the work function, has a Gaussian smearing of 0.06 eV, and k-points that span 60 Å or more. In its fixed potential we took the bands and their slopes at 45 k-points in r²SCAN, on a mesh that is 3 times as fine near the Fermi level. Our own script then continued each level linearly across its cell of that mesh, found the chemical potential at 300 K, and averaged the number of open channels over the electrons' energies. The bulk's values are calculated likewise, along the same direction. The nominal diameter and cross-section are those of a cylinder that holds the conductor's atoms at the bulk's mean volume for an atom. The excess energy is at 0 K, over as much of the bulk crystal as its atoms make. 1 fΩ m² is 10⁻¹⁵ Ω m², and one quantum is 77.5 µS.", "structure_found_by": "Of the round cuts of about this diameter through the crystal, we took the one that breaks the fewest bonds for its girth and keeps near the formula, by a count of bonds and not by DFT. It keeps r²SCAN's bulk lattice along its axis, in the shortest repeat. PBEsol relaxed all its atoms, both as cut and from a shaken start with no symmetry. The shaken one ended no lower, to within 10 meV, so r²SCAN then relaxed the other. Longer repeats and other packings weren't searched, so it needn't be the lowest form, and a real wire might reconstruct or break up. r²SCAN's relaxation has 0.1 eV of smearing, and k-points that span 40 Å or more. With those it also tried a start with parallel moments and one with mixed signs. No moment of 0.1 μB stayed that lowers the cell by 3 meV. r²SCAN's final run at that structure had no spin and a conductance along [110] of 0.677 per fΩ m². Another start ended 8 meV lower, with a largest moment of 0.11 μB and a conductance along [110] of 0.661 per fΩ m². On k-points that span 150 Å, a new start gained 7.8 meV at best. We then relaxed it once more, from that other start, with those k-points and the final run's smearing, and with each stage taking the last one's density. It then lay 9 meV below the first of those two states. The results are all at this last structure, where the other methods start from its moments, and take a start from larger ones only if it ends over 3 meV lower. Another magnetic order may be lower still.", "tests": "Our sums gave free electrons' exact conductance within 1% in one, two and three dimensions, but they can miscount at a node or a small gap, usually upwards, unless the mesh there is very fine. Several metals' bulk conductances are within about 1% of those that a second code, our DFT code, gave by another method, and CoSi's and CuAl2's within 3%. A finer mesh moved most tested bulks' by at most about 1%. In six wires, of Cu, Ru, Mo, NiAl, CoSi and NbAs, a cutoff of 600 eV, 5 Å more vacuum or denser k-points in the self-consistent run moved r²SCAN's conductance by at most 1.3%, its excess energy by 0.2% and its work function by 0.09 eV (2%). Two other settings matter more. ", "lab_check": "The conductance hasn't been checked against measurements. The work functions missed our check, on 24 clean faces of ten elements, in films of 1.5 nm or more, against Derry, Kern and Worth's recommended values (as arXiv:1902.07811 quotes them). On average r²SCAN's were 0.28 eV (5.9%) off, PBEsol's 0.20 eV (4.2%) and RPBE's 0.41 eV (8.7%), mostly too low, where our mark was 5%. Their changes between faces were 38 to 43% off, against a mark of 35%, though about 89% had the right sign.", "doubts": ["Some of these results are doubtful; see the notes after them."], "results": {"r²SCAN": {"ballistic_conductance_along": {"[110]": {"in_quanta_of_2e2_over_h": 9.66, "per_area_of_the_cross_section_per_fOhm_m2": 0.664, "the_bulk's_per_fOhm_m2": 0.412, "over_the_bulk's": 1.61, "quanta_with_the_chemical_potential_shifted_by_eV": {"-0.2": 6.98, "-0.1": 9.17, "+0.1": 8.75, "+0.2": 7.91}, "percent_in_the_up_spin": 51, "conductivity_over_the_bulk's_if_all_states_had_one_lifetime": 1.06}}, "density_of_states_at_the_chemical_potential_per_eV_and_atom_of_the_conductor": 0.471, "the_bulk's_density_of_states": 0.217, "work_function_eV": 4.26, "excess_energy_eV_per_atom": 0.703, "excess_energy_per_nominal_surface_J_m2": 2.56, "moments_in_the_atoms'_spheres_muB": {"least": 0.0, "most": 0.12, "sum": 0.74}}, "PBEsol": {"lengths_scaled_by": 0.9982, "ballistic_conductance_along": {"[110]": {"in_quanta_of_2e2_over_h": 10.5, "per_area_of_the_cross_section_per_fOhm_m2": 0.727, "the_bulk's_per_fOhm_m2": 0.423, "over_the_bulk's": 1.72, "quanta_with_the_chemical_potential_shifted_by_eV": {"-0.2": 6.22, "-0.1": 9.43, "+0.1": 9.62, "+0.2": 6.74}, "conductivity_over_the_bulk's_if_all_states_had_one_lifetime": 0.989}}, "density_of_states_at_the_chemical_potential_per_eV_and_atom_of_the_conductor": 0.698, "the_bulk's_density_of_states": 0.233, "work_function_eV": 4.31, "excess_energy_eV_per_atom": 0.724, "excess_energy_per_nominal_surface_J_m2": 2.64, "moments_in_the_atoms'_spheres_muB": "none"}, "RPBE": {"lengths_scaled_by": 1.0138, "ballistic_conductance_along": {"[110]": {"in_quanta_of_2e2_over_h": 10.1, "per_area_of_the_cross_section_per_fOhm_m2": 0.673, "the_bulk's_per_fOhm_m2": 0.42, "over_the_bulk's": 1.61, "quanta_with_the_chemical_potential_shifted_by_eV": {"-0.2": 6.39, "-0.1": 9.39, "+0.1": 9.55, "+0.2": 6.87}, "percent_in_the_up_spin": 52, "conductivity_over_the_bulk's_if_all_states_had_one_lifetime": 0.981}}, "density_of_states_at_the_chemical_potential_per_eV_and_atom_of_the_conductor": 0.633, "the_bulk's_density_of_states": 0.254, "work_function_eV": 4.13, "excess_energy_eV_per_atom": 0.594, "excess_energy_per_nominal_surface_J_m2": 2.1, "moments_in_the_atoms'_spheres_muB": {"least": 0.0, "most": 0.06, "sum": 0.33}}, "PBEsol+SOC": {"lengths_scaled_by": 0.9982, "ballistic_conductance_along": {"[110]": {"in_quanta_of_2e2_over_h": 8.54, "per_area_of_the_cross_section_per_fOhm_m2": 0.589, "the_bulk's_per_fOhm_m2": 0.422, "over_the_bulk's": 1.4, "quanta_with_the_chemical_potential_shifted_by_eV": {"-0.2": 6.55, "-0.1": 8.38, "+0.1": 9.19, "+0.2": 6.62}, "conductivity_over_the_bulk's_if_all_states_had_one_lifetime": 0.695}}, "density_of_states_at_the_chemical_potential_per_eV_and_atom_of_the_conductor": 0.695, "the_bulk's_density_of_states": 0.234}}, "agreement_on_the_conductance_per_area": {"[110]": {"range_across_methods_as_percent_of_their_mean": 21, "it_is": "above the bulk's in every method"}}, "inside_the_wire": {"about": "In r²SCAN. The shares of the conductance along [110] weigh each state by its projections on the atoms' spheres, which favour d orbitals.", "a_bond_joins_atoms_of_the_ideal_cut_within_A": 3.09, "percent_of_the_bulk's_bonds_lost": 22, "mean_change_in_a_bond's_length_percent": -1.2, "widest_distance_across_between_nuclei_A": 10.9, "percent_of_atoms_that_lost_a_bond": 67, "percent_of_the_conductance_on_those": 80}, "structure_in_r²SCAN": {"repeat_A": [[4.2107, 0.0, 0.0]], "currents'_directions": {"[110]": [1.0, 0.0, 0.0]}, "atoms_A": [["Rh", 0.0, 5.55, 8.846], ["Al", 2.105, 5.55, 10.321], ["Al", 2.105, 5.55, 7.378], ["Rh", 2.105, 7.624, 8.865], ["Rh", 2.105, 3.476, 8.865], ["Al", 0.0, 7.653, 10.343], ["Al", 0.0, 3.447, 10.343], ["Rh", 0.0, 5.55, 11.788], ["Al", 0.0, 7.68, 7.422], ["Al", 0.0, 3.42, 7.422], ["Rh", 0.0, 5.55, 5.862], ["Rh", 2.105, 7.595, 11.772], ["Rh", 2.105, 3.505, 11.772], ["Rh", 2.105, 7.614, 5.869], ["Rh", 2.105, 3.486, 5.869], ["Al", 2.105, 5.55, 13.36], ["Rh", 0.0, 9.693, 8.946], ["Rh", 0.0, 1.407, 8.946], ["Al", 2.105, 9.819, 10.333], ["Al", 2.105, 1.281, 10.333], ["Al", 2.105, 9.796, 7.385], ["Al", 2.105, 1.304, 7.385], ["Al", 0.0, 7.662, 13.349], ["Al", 2.105, 5.55, 4.588], ["Al", 0.0, 3.438, 13.349], ["Rh", 0.0, 9.651, 11.845], ["Rh", 0.0, 1.448, 11.845], ["Al", 0.0, 7.812, 4.624], ["Al", 0.0, 3.288, 4.624], ["Rh", 0.0, 9.676, 6.095], ["Rh", 0.0, 1.424, 6.095], ["Rh", 0.0, 5.55, 14.65], ["Al", 2.105, 9.645, 13.191], ["Al", 2.105, 1.455, 13.191], ["Rh", 2.105, 7.69, 14.596], ["Rh", 2.105, 3.41, 14.596]], "their_moments_muB": [0.03, 0.0, 0.0, 0.06, 0.06, 0.0, 0.0, 0.02, 0.0, 0.0, 0.0, 0.02, 0.02, 0.01, 0.01, 0.0, 0.12, 0.12, 0.01, 0.01, 0.0, 0.0, 0.0, 0.0, 0.0, 0.05, 0.05, 0.0, 0.0, 0.06, 0.06, 0.01, 0.0, 0.0, 0.01, 0.01]}, "notes_on_the_results": {"doubts": ["It has moments in r²SCAN, unlike the bulk in these runs. r²SCAN tends to overestimate a metal's moments, so they may be too large or spurious.", "In r²SCAN two starts ended in different states of the spins, and this is the lowest that we found.", "PBEsol's state has some spin, which PBEsol+SOC leaves out, so their difference needn't have the size, or even the sign, of spin–orbit coupling's own effect."]}, "run_times": ["r²SCAN relaxation of a bulk crystal, in VASP, 2 runs (2 atoms): 19 to 41 s each on 16 vCPUs (AMD EPYC, Intel Xeon).", "r²SCAN bands of a bulk crystal, in VASP (2 atoms): 330 s on 16 vCPUs (AMD EPYC).", "PBEsol relaxation of a bulk crystal, in VASP, 2 runs (2 atoms): 8 to 13 s each on 16 vCPUs (AMD EPYC).", "PBEsol bands of a bulk crystal, in VASP (2 atoms): 99 s on 16 vCPUs (AMD EPYC).", "RPBE relaxation of a bulk crystal, in VASP, 2 runs (2 atoms): 7 to 17 s each on 16 vCPUs (Intel Xeon).", "RPBE bands of a bulk crystal, in VASP (2 atoms): 109 s on 16 vCPUs (AMD EPYC).", "PBEsol bands with spin–orbit coupling of a bulk crystal, in VASP (2 atoms): 433 s on 16 vCPUs (AMD EPYC).", "PBEsol relaxation of a wire, in VASP, 2 runs (36 atoms): 756 to 829 s each on 32 vCPUs (AMD EPYC).", "r²SCAN relaxation of a wire, in VASP (36 atoms): 863 s on 32 vCPUs (Intel Xeon).", "r²SCAN single point of a wire, in VASP, 7 runs (36 atoms): 782 to 8,029 s each on 32 vCPUs (AMD EPYC, Intel Xeon).", "r²SCAN bands of a wire, in VASP, 2 runs (36 atoms): 3,161 to 13,538 s each on 32 vCPUs (Intel Xeon).", "r²SCAN single point of a bulk crystal, in VASP (2 atoms): 164 s on 16 vCPUs (Intel Xeon).", "PBEsol bands of a wire, in VASP, 2 runs (36 atoms): 1,952 to 2,700 s each on 32 vCPUs (AMD EPYC).", "PBEsol single point of a bulk crystal, in VASP (2 atoms): 84 s on 16 vCPUs (Intel Xeon).", "RPBE bands of a wire, in VASP, 2 runs (36 atoms): 1,974 to 2,831 s each on 32 vCPUs (AMD EPYC, Intel Xeon).", "RPBE single point of a bulk crystal, in VASP (2 atoms): 78 s on 16 vCPUs (AMD EPYC).", "PBEsol bands with spin–orbit coupling of a wire, in VASP, 2 runs (36 atoms): 5,664 to 7,330 s each on 32 vCPUs (AMD EPYC).", "r²SCAN relaxation and then bands of a wire, in VASP (36 atoms): 10,425 s on 32 vCPUs (AMD EPYC).", "PBEsol single point of a wire, in VASP (36 atoms): 780 s on 32 vCPUs (Intel Xeon).", "RPBE single point of a wire, in VASP (36 atoms): 617 s on 32 vCPUs (Intel Xeon)."]}